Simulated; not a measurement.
{"formula": "SrPd9As2", "space_group": "I4_1/amd", "property": "Bader charges", "method": {"name": "r²SCAN, with Bader's analysis of the density", "program": "our DFT code", "known_error": "In our tests on over 100 crystals, our DFT code's and VASP's mean charges of an element differed by 0.01 e in the median, and by about 0.3 e at most, in perchlorates, where our DFT code's match a calculation with all the electrons."}, "notes": ["Sites are numbered by element in the order of the structure's list, and are given only where an element's atoms differ by 0.05 e or more.", "A Bader charge is not an oxidation state: in a salt it's usually smaller, and in an alloy it also counts how the atoms share the space.", "Our own script averages the atoms' charges, and gives any maximum of the density on a bond between two like atoms of a non-metal or metalloid to those atoms.", "Electrons between the atoms, as in an electride, count as an atom's unless the density has a maximum there."], "structure": {"origin_choice": 2, "cell": {"a": 10.976, "c": 6.728}, "sites": [["Sr", "4a", 0, 0.75, 0.125], ["Pd", "4b", 0, 0.25, 0.375], ["Pd", "32i", 0.1225, 0.0497, 0.1863], ["As", "8d", 0, 0, 0.5]], "relaxed_in": "r²SCAN", "starting_structure": "a calculated one from the Alexandria database"}, "values": {"mean_charges_e": {"Sr": 1.47, "Pd": -0.19, "As": 0.13}, "charges_of_unlike_sites_e": {"Pd1": -0.12, "Pd2": -0.2}, "mean_basin_volumes_Å3": {"Sr": 18.2, "Pd": 17.1, "As": 15.3}}, "ground_state": {"method": "r²SCAN", "program": "our DFT code", "energy_above_hull_meV_per_atom": 53, "magnetic_order": "none"}, "run_times": {"this_property": ["Our DFT code, r²SCAN single point with Bader charges (24 atoms, 256 k-points): 37 s on 16 vCPUs (Intel Xeon)."]}}